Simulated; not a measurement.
{"formula": "Sc2Mg2Ag2CdTl", "space_group": "P-4m2", "property": "relaxed structure and formation energy", "method": {"name": "r²SCAN", "program": "our DFT code", "known_error": "On alloys and other crystals with few anions or none in our tests, it missed measured formation enthalpies by 0.05 eV per atom and volumes by 1.5% on average. Its competing phases and elements may have used any of our builds. Put on one zero, their energies agreed within 0.13 meV per atom in nine of ten, but about one magnetic run in fifty ended in another state."}, "notes": ["A learned potential took the relaxation's first steps, and DFT finished it. No distortion of lower symmetry was looked for, except any that an order of spins or orbitals brings, so the crystal may be unstable against one.", "The values with spin–orbit coupling rest on a further run, with no atom moved. All the others leave it out. In our tests on six compounds, our DFT code and VASP differed by 0.01 eV per atom on average in the coupling's effect on the formation energy.", "The hull is built from a list of measured and predicted phases of these elements, in the same method. Most of those were relaxed by a learned potential and then loosely by DFT, which in a few left the potential's cell as it was.", "In our tests the cohesive energies of 22 transition metals missed by 0.4 eV per atom on average, and a compound carries its elements' errors in proportion.", "Without spin–orbit coupling, which lowers free atoms of Tl, Pb, Bi and Po, the cohesive energy is too high.", "The states at the Fermi level are averaged over about 0.1 eV.", "A label such as Ag1 counts that element's sites, in the structure's order.", "Our list of phases has no other structure of this formula, so none was compared."], "structure": {"cell": {"a": 4.855, "c": 6.85}, "sites": [["Sc", "2g", 0, 0.5, 0.2491], ["Mg", "2g", 0, 0.5, 0.7569], ["Ag", "1a", 0, 0, 0], ["Ag", "1c", 0.5, 0.5, 0.5], ["Cd", "1b", 0.5, 0.5, 0], ["Tl", "1d", 0, 0, 0.5]], "relaxed_in": "r²SCAN", "before_relaxation": {"source": "a calculated one from the Open Quantum Materials Database", "space_group": "P-4m2", "cell": {"a": 4.893, "c": 6.87}, "sites": [["Sc", "2g", 0, 0.5, 0.2477], ["Mg", "2g", 0, 0.5, 0.7566], ["Ag", "1a", 0, 0, 0], ["Ag", "1c", 0.5, 0.5, 0.5], ["Cd", "1b", 0.5, 0.5, 0], ["Tl", "1d", 0, 0, 0.5]]}}, "values": {"formation_energy_eV_per_atom": -0.28, "energy_above_hull_meV_per_atom": 2, "cohesive_energy_eV_per_atom": 2.83, "band_gap_eV": 0.0, "states_at_fermi_level_per_eV_per_atom": 0.32, "unenhanced_sommerfeld_coefficient_mJ_per_K2_per_mol_of_atoms": 0.75, "density_g_per_cm3": 6.9, "volume_Å3_per_atom": 20.18, "magnetic_order": "none", "formation_energy_with_spin_orbit_eV_per_atom": -0.296, "band_gap_with_spin_orbit_eV": 0.0, "states_at_fermi_level_with_spin_orbit_per_eV_per_atom": 0.32, "dimensions_of_bonding": 3, "is_polar": false, "nearest_neighbours_Å": {"Mg–Ag": 2.94, "Mg–Cd": 2.94, "Sc–Ag": 2.97, "Sc–Tl": 2.97}, "neighbours": {"Sc": "4 Ag at 2.97 Å, 2 Cd at 2.97 Å, 2 Tl at 2.97 Å and 6 Mg (1 at 3.37, 4 at 3.43 and 1 at 3.48 Å)", "Mg": "4 Ag (2 at 2.94 and 2 at 3.00 Å), 2 Cd at 2.94 Å, 2 Tl at 3.00 Å and 6 Sc (1 at 3.37, 4 at 3.43 and 1 at 3.48 Å)", "Ag1": "4 Mg at 2.94 Å, 4 Sc at 2.97 Å, 2 Tl at 3.42 Å and 4 Cd at 3.43 Å", "Ag2": "4 Sc at 2.97 Å, 4 Mg at 3.00 Å, 2 Cd at 3.42 Å and 4 Tl at 3.43 Å", "Cd": "4 Mg at 2.94 Å, 4 Sc at 2.97 Å and 6 Ag (2 at 3.42 and 4 at 3.43 Å)", "Tl": "4 Sc at 2.97 Å, 4 Mg at 3.00 Å and 6 Ag (2 at 3.42 and 4 at 3.43 Å)"}, "lowest_mixture_of_other_formulas": [{"formula": "MgAg", "space_group": "Pm-3m", "share_of_atoms": 0.4, "formation_energy_eV_per_atom": -0.211, "structure_is_from": "the Materials Project"}, {"formula": "Sc5CdTl3", "space_group": "P6_3/mcm", "share_of_atoms": 0.225, "formation_energy_eV_per_atom": -0.374, "structure_is_from": "OQMD"}, {"formula": "ScMgCd2", "space_group": "Fm-3m", "share_of_atoms": 0.2, "formation_energy_eV_per_atom": -0.279, "structure_is_from": "the Materials Project"}, {"formula": "ScTl", "space_group": "P4/mmm", "share_of_atoms": 0.1, "formation_energy_eV_per_atom": -0.354, "structure_is_by_analogy": true}, {"formula": "ScAg2", "space_group": "I4/mmm", "share_of_atoms": 0.075, "formation_energy_eV_per_atom": -0.292, "structure_is_from": "the Materials Project"}], "energy_above_that_mixture_meV_per_atom": 2}, "notes_on_the_results": {"notes": ["The formation energy is relative to hcp Sc (ferromagnetic in r²SCAN, unlike the real metal; the moments lower that metal by about 40 meV per Sc atom), hcp Mg, fcc Ag, hcp Cd and hcp Tl.", "No lower state came from starting with parallel or opposed spins."]}, "run_times": {"relaxation_and_ground_state": ["The learned potential PET-MAD, first guess at the structure, which DFT may not use (8 atoms): 11 s on 4 vCPUs (AMD EPYC).", "Our DFT code, r²SCAN single point, 11 runs: from 5 s (8 atoms, 200 k-points, light settings) to 25 s (16 atoms, 100 k-points, spin-polarised, light settings) on 4 vCPUs (AMD EPYC), summing to 2.0 min.", "Our DFT code, r²SCAN single point, 2 runs (16 atoms, spin-polarised, light settings): 21 s (5×5×5 k-mesh) and 25 s (96 k-points) on 16 vCPUs (Intel Xeon).", "Our DFT code, r²SCAN relaxation (8 atoms, 256 k-points, 4 steps): 15 s on 4 vCPUs (AMD EPYC).", "Our DFT code, r²SCAN relaxation (8 atoms, 500 k-points, 4 steps): 13 s on 16 vCPUs (Intel Xeon).", "Our DFT code, r²SCAN single point with band energies (8 atoms, 256 k-points, bands at 149 k-points): 14 s on 4 vCPUs (AMD EPYC).", "Our DFT code, r²SCAN single point with density of states (8 atoms, 108 k-points, 864-point k-mesh for the density of states): 13 s on 4 vCPUs (AMD EPYC).", "Our DFT code, r²SCAN+SOC single point with density of states (8 atoms, 108 k-points, 864-point k-mesh for the density of states): 15 s on 16 vCPUs (AMD EPYC).", "Together these used 31 vCPU-minutes."]}}